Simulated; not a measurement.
{"formula": "Mn2Cu", "space_group": "P-1", "property": "magnetic ground state among collinear orders", "method": {"name": "r²SCAN", "program": "dft", "known_error": "On metals of V to Ni other than oxides and halides in our tests, it told rightly whether a magnet has a net moment or is an antiferromagnet in 82 of 96, made strong magnets' net moments 14% too large on average, and gave moments to 13 of 22 that have no magnetic order. Its competing phases and elements may have used any of our builds. Put on one zero, their energies agreed within 0.13 meV per atom in nine of ten, but about one magnetic run in fifty ended in another state."}, "notes": ["The moments are spins alone, and a site's is that within a sphere whose radius is about 0.4 of its atom's shortest bond.", "A label such as Mn1 counts that element's sites, in the structure's order.", "Plain r²SCAN's moments in the antiferromagnetic metals that we tested were about right where the measured ones are large, but 1 to 2 μB too high where those are about 2 μB or less. Plain r²SCAN also gives moments, small or large, to many metals that have no magnetic order.", "r²SCAN's large moments on Mn made several metals' volumes over 5% too large in our tests."], "caution": "Some of these results are doubtful; see the notes after them.", "structure": {"cell": {"a": 4.465, "b": 4.619, "c": 4.901, "alpha": 94.09, "beta": 109.41, "gamma": 118.88}, "sites": [["Mn", "2i", 0.053, 0.4067, 0.2454], ["Mn", "2i", 0.2863, 0.2559, 0.761], ["Cu", "2i", 0.3957, 0.0823, 0.2627]], "relaxed_in": "r²SCAN", "starting_structure": "a calculated one from the Alexandria database"}, "values": {"magnetic_order": "antiferromagnetic", "kind_of_order_is_decided_in_this_method": true, "net_moment_μB_per_formula_unit": 0.0, "site_moments_μB": {"Mn1": [3.69, -3.69], "Mn2": [3.63, -3.63]}, "list_of_orders": [{"order": "the ground state's order (spins opposed in half of the Mn2–Mn2 pairs at 2.64 Å and all of the Mn1–Mn2 pairs at 2.64 Å)", "energy_meV_per_magnetic_atom": -297}, {"order": "spins opposed in all of the Mn2–Mn2 pairs at 2.64 Å and all of the Mn1–Mn2 pairs at 2.64 Å", "energy_meV_per_magnetic_atom": -292}, {"order": "spins opposed in none of the Mn2–Mn2 pairs at 2.64 Å and all of the Mn1–Mn2 pairs at 2.64 Å", "energy_meV_per_magnetic_atom": -216}, {"order": "parallel spins", "energy_meV_per_magnetic_atom": 0}]}, "ground_state": {"method": "r²SCAN", "program": "dft", "energy_above_hull_meV_per_atom": 55}, "notes_on_the_results": {"notes": ["By their coarse meshes of k-points, the list's energies can be several meV off.", "The crystal's relaxation began in space group C2/c with 6 atoms in the primitive cell, and didn't keep that symmetry.", "The crystal lies 55 meV per atom above another structure of this formula, one from our own calculations in space group I4/mmm.", "Spins are opposed in all of the Mn2–Mn2 pairs at 2.52 Å and in all of the Mn1–Mn1 pairs at 2.59 Å.", "This is the lowest state found from 35 collinear starts. The list's distances and energies, per Mn, are from rougher runs with fewer k-points, on one structure from earlier in the search, far from the final one. With the two compared states relaxed and with the full k-points, this state lies 319 meV per Mn below parallel spins. The list leaves out further states, from −201 up.", "By our own fit to the orders' energies, the couplings compete. So a non-collinear order, which this search leaves out, is likely to be lower.", "A start with parallel spins that is relaxed from this order's structure ends 246 meV per Mn above it. So the larger difference holds a change of structure, and isn't only a coupling of the spins."]}}